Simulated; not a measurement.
{"title": "Selective deposition: Si₂Cl₆ [hexachlorodisilane] on a layer of the inhibitor aniline on bare W(110)", "layer": {"each_molecule_binds_by": "aniline → C₆H₆N* + ½ H₂", "molecules_in_the_full_cell": 4, "molecules_per_nm2": 2.7, "note": "The layer is taken as given here, whether or not it would form and last at a process's temperature."}, "notation": "A star marks what is bound to the surface, and an inhibitor's group is written as its formula in square brackets.", "series": [{"series": "Selective deposition: Si₂Cl₆ [hexachlorodisilane] on a layer of aniline on each surface", "what_changes": "the surface"}, {"series": "Selective deposition: each precursor on a layer of aniline on bare W(110)", "what_changes": "the precursor"}, {"series": "Selective deposition: Si₂Cl₆ [hexachlorodisilane] on a layer of each inhibitor on bare W(110)", "what_changes": "the inhibitor"}], "method": {"slab": "The slab was cut from the bulk crystal, with 4 atomic layers. The lowest 2 are held at the bulk's places. Its pattern was then repeated in a wider cell. Learned potentials proposed the layer's packing. For this record DFT relaxed all but the 42 held atoms of the slab's 136 (W₈₄C₂₄H₂₄N₄), in a periodic cell of 12.94 by 12.94 Å at 118° (1.48 nm²) that is 27.5 Å high. Those atoms and that height are the full layer's.", "dft": "Plane-wave PAW DFT, with a cutoff of 510 eV (around which the plane waves fade out), a 2×2 mesh of k-points shifted from Γ by 0.5 and 0.5 of a step, Gaussian smearing of 0.2 eV and a dipole correction. Each gas is one molecule in a box, at the same cutoff. Structures were converged on r²SCAN+rVV10's own forces, to 0.05 eV/Å, or at worst 0.1, unless a doubt says otherwise, by our optimiser, in which a learned potential only chooses the next point. Each energy is then a single point with a search for lower electronic states, magnetic ones included. The values in optB88-vdW and rev-vdW-DF2 are such single points on r²SCAN+rVV10's structures, and not those methods' own minima or saddles.", "search": "The structures were proposed by the potential PET-MAD (PET-MAD-S 1.6, learned from r²SCAN without spin), with D3(BJ) added. For binding, the whole precursor was dropped on the layer from up to 32 starts, and the lowest were briefly annealed with the layer. A reaction's own start counts as bound too, unless the potential's way in to it has a hump that would hinder it. A lower start behind such a hump is noted, or listed as a reaction if it binds by over 1.8 eV. Each search's energies count from the lowest, in DFT, of a few forms of the layer alone, among them any lower one that it had itself made. These reactions were searched, unless a note says otherwise: the sort that is fastest on the clean face and up to two others, at the roomiest places that the layer leaves, and the likeliest of a few sorts of attack on the inhibitor. For each, the precursor was lowered into the layer from up to 32 starts, held with its bonds half made, and annealed. The lowest structures were climbed to saddles, or scanned along those bonds. Where the top was low, the precursor was also drawn back out by stages, to look for a higher point on its way in. DFT then converged the best path's top and its products, but didn't follow the path between them. A saddle has a negative curvature in DFT along the reacting bonds, and may have soft unstable motions besides. Where none was reached, the top is a structure that springs held, without the springs' energy, which can lie above or below the true saddle. Where the way in has a top too, the values are for the one whose free energy at 500 K is estimated to be higher, and each rate takes whichever is higher by its own method and temperature. A second learned potential also annealed some of the best structures, and its structure is used where DFT found that clearly lower. A lower pose or path, or another reaction altogether, may exist.", "states": "All of these are r²SCAN+rVV10's, unless a key names another method. An atom's number is its place in the cell, and a bonded neighbour is any atom within about 1.3 times the sum of the covalent radii, which at a saddle can be a mere contact. Energies count from the surface before the step, with any arriving gas far away. The dipole is the whole cell's, and is positive where its positive end is on top. The room above a site is the mean distance to the inhibitors' nearest heavy atom from points 1.5, 3 and 4.5 Å above it, each counted up to 6 Å. Positions are those of the precursor and the atoms that hold it, with the vacuum along +z.", "rates": "Rates are by transition-state theory, from each named method's energies on r²SCAN+rVV10's structures, with a value for each temperature. The spread is the range of the methods' logarithms. rev-vdW-DF2 and optB88-vdW are close kin, so their agreement shows little. Gases are ideal, with their translation, rigid rotation, symmetry number and spin. Vibrations from the clean face are r²SCAN+rVV10's harmonic ones for the same sort of state without the inhibitor, so they leave out any entropy that crowding takes. Estimated vibrations come from a rule of ours, which turns a gas's rigid motions into soft vibrations and is fitted to calculated ones, so their prefactors are only typical ones. On 919 calculated states, most of them outside that fit, it misses the free energy's thermal part by 12% on average (about 13-fold in a rate at 280 °C), and by far more with bulky ligands, so it's shifted to match a like calculated state where there is one. Every site is taken to cover 0.2 nm², to match the calculated one, to ignore its neighbours and to trap each molecule that strikes it while it's empty. Desorption follows from that by detailed balance. “At once” marks a constant over kT/h, about 10¹³ s⁻¹, where this theory fails and no spread is given. A reaction's rate is how fast an unreacted site is converted for good, if that were its only reaction. A product can fall back until its by-product leaves, or until a further step uses it up, which is assumed to take a second. Only the time that a site spends unreacted is counted, so a rate can exceed that step's. A reaction with no barrier, whose product lies below the bound molecule, is taken straight from the gas, with no wait as that molecule, so its rate is an upper limit. The rate includes the wait for a molecule, so it can't exceed the collisions, and methods that all reach that limit may still differ on the barrier. Tunnelling, other conformers and a weakly bound molecule's free gliding are left out, so the spread isn't the whole error. These are single steps on an ideal face, and not rates of growth."}, "known_errors": ["This method's transition states missed our check against measurements: r²SCAN+rVV10 put 18 of 19, mostly of small molecules on silicon and metals, lower against the gas than experiments do, and was off by 0.38 eV on average (76% of their mean size, or 3.7 decades in a rate at 250 °C), and rev-vdW-DF2 by 0.30 eV (59%). A second check judged r²SCAN+rVV10's mean errors by pass marks that we fixed beforehand. Its measurements are mostly of small molecules, and its desorptions mostly of weakly bound ones, near 200 K. The 55 free-energy barriers to desorption from metals were 22% off, mostly too high, which passes, but is no better than guessing one value for all (rev-vdW-DF2 was 30% off, mostly too low, and misses). Without Au and Ag r²SCAN+rVV10's error is 32%, which would miss. The 31 on bare oxides and graphite were 18% off, which passes (rev-vdW-DF2 was 29% off, and misses). The 20 prefactors of desorption were 1.5 decades off, mostly too high, which only just passes, but is no better than guessing one value for all. The 16 free-energy barriers to a first reaction on metals were 26% off, mostly too low, which misses (rev-vdW-DF2 was 26% off, mostly too low, and misses). The 14 free-energy barriers to a layer's decomposition on metals were 51% off, mostly too high, which misses, and is no better than guessing one value for all (rev-vdW-DF2 was 50% off, and misses). The worst was four times too high, in a perfect layer that left its fragments no free site, and 3 more layers gave no value. The 10 chances that a precursor reacts at a collision were 4.2 decades off, too high in 8, which misses, and is no better than guessing one value for all (rev-vdW-DF2 was 4.0 decades off, too high in 8, and misses). About half of those references are our estimates from the dose that saturates a face, whereas the calculation is for its best site. The 12 chances that H₂ or CH₄ reacts at a collision with a metal were 1.6 decades off, too high in 12, which passes (rev-vdW-DF2 was 1.0 decades off, too high in 10, and passes). The 43 full layers' densities were 27% off, which misses. On metals the outcome was right for 42 of 43 molecules that react on heating, and 18 of 27 that leave whole, which misses. Another 5 of its slowest cases hadn't ended. No rate was checked for a precursor of Mo, Ru or Hf, on a native oxide, or for any precursor on a layer.", "The layer is one packing in a small periodic cell, on an ideal slab, and a missing molecule repeats in every cell. A real layer has a range of gaps, and boundaries and dirt, and can spread aside to make room. A co-reactant can also change it, as by hydrolysing a silane's remaining ligands. So these numbers don't say whether a real film grows. No barrier in a layer has been checked against a measurement.", "Forty cases on layers were searched again, from another seed and with twice the effort. In r²SCAN+rVV10, 76 bound states moved by 0.06 eV on average (5% of the binding), and three were lower by 0.2 to 0.9 eV. 126 reactions' tops moved by 0.15 eV (13% of their mean distance from the gas's level): 12 were lower by 0.2 to 1.3 eV, and 14 higher by 0.2 to 1.0. So the fastest rate at 250 °C moved over a hundredfold on 17 of 75 faces. Both searches share their potentials and their rules for sites, and can miss the same path.", "Outside the rates, energies are electronic ones, extrapolated to no smearing, with no zero-point, thermal or entropy terms and no spin–orbit coupling. They hold for this slab and coverage, and the slab's size wasn't varied for this case.", "These are calculated steps on ideal slabs, and no forecast of whether or where a film grows, even where the methods agree. A rule that we built on such steps called 22 of 50 published cases of selective deposition rightly (44%), where always saying “no selectivity” gets 25."], "on_the_full_layer": {"the_layer_alone": {"room_above_the_roomiest_site_Å": 2.6, "work_function_eV": 3.13, "dipole_e_Å": 1.58}, "binding": {"value": {"quantity": "adsorption energy of the whole precursor, which is negative where it binds", "eV": {"r²SCAN+rVV10": -0.69, "optB88-vdW": -0.84, "rev-vdW-DF2": -0.62}, "agreement": "The slab's 3 methods with dispersion agree on the sign, and span 0.22 eV, or 32% of r²SCAN+rVV10's value."}, "held_by": "no bond or hydrogen bond, going by distances", "shortest_distances_Å": {"its Cl to an inhibitor's H": 2.81}, "height_of_its_Si_above_the_undisturbed_layer's_highest_heavy_atom_Å": 1.1, "bader_charge_of_the_bound_molecule_e": -0.02}, "reactions": [{"sort": "scission of its Si–Cl bond", "equation": "Si₂Cl₆ → Si(SiCl₃)Cl₂* + Cl*"}, {"sort": "a reaction in which its Cl–Si bond parts", "equation": "Si₂Cl₆ → Si₂Cl₅* + Cl*"}, {"sort": "an attack at the N that anchors the inhibitor, with a ligand going to the face's W", "equation": "[C₆H₆N]* + Si₂Cl₆ → Cl* + [C₆H₆N]Si(SiCl₃)Cl₂*", "outcome": "DFT converged a saddle. On the way in between the inhibitors, the potential found no hump that lay above both its own top of the reaction and a level 1.1 eV under the gas.", "doubts": ["Some of these results are doubtful; see the notes after them."], "values": [{"quantity": "energy of the saddle, from the layer and the gas apart", "eV": {"r²SCAN+rVV10": 0.32, "optB88-vdW": 0.18, "rev-vdW-DF2": 0.41}, "agreement": "The slab's 3 methods with dispersion agree on the sign, and span 0.23 eV, or 72% of r²SCAN+rVV10's value."}, {"quantity": "barrier, from the bound precursor to the saddle", "eV": {"r²SCAN+rVV10": 1.01, "optB88-vdW": 1.02, "rev-vdW-DF2": 1.02}, "agreement": "The slab's 3 methods with dispersion span 0.01 eV, or 1% of r²SCAN+rVV10's value."}, {"quantity": "reaction energy with all the products on the surface, from the layer and the gas apart", "eV": {"r²SCAN+rVV10": -1.47, "optB88-vdW": -1.43, "rev-vdW-DF2": -1.22}, "agreement": "The slab's 3 methods with dispersion agree on the sign, and span 0.25 eV, or 17% of r²SCAN+rVV10's value."}], "states": [{"state": "the reaction's top", "energy_eV": 0.32, "lengths_Å": {"Si137–N111": 2.88, "Si137–Cl142": 2.09, "Cl142–W73": 3.96, "N111–W73": 3.17}, "height_of_its_Si_above_the_undisturbed_layer's_highest_heavy_atom_Å": -0.3, "bonded_neighbours_Å": {"W73": "10 W at 2.63 to 3.16", "N111": "H118 1.02, C112 1.36, W72 2.33", "Si137": "Cl143 2.05, Cl144 2.08, Cl142 2.09, Si139 2.36", "Cl142": "Si137 2.09, W76 2.85"}, "bader_charges_e": {"W73": 0.13, "N111": -1.19, "Si137": 2.19, "Cl142": -0.79}, "work_function_eV": 3.57, "dipole_e_Å": 1.21}, {"state": "the products on the surface", "energy_eV": -1.47, "lengths_Å": {"Si137–N111": 1.72, "Si137–Cl142": 4.49, "Cl142–W73": 3.34, "N111–W73": 4.01}, "height_of_its_Si_above_the_undisturbed_layer's_highest_heavy_atom_Å": -0.2, "bonded_neighbours_Å": {"W73": "10 W at 2.62 to 3.16", "Si137": "N111 1.72, Cl143 2.05, Cl144 2.05, Si139 2.34", "Cl142": "W76 2.55, W77 2.56"}, "bader_charges_e": {"W73": 0.09, "N111": -1.6, "Si137": 2.4, "Cl142": -0.66}, "work_function_eV": 3.63, "dipole_e_Å": 1.16}], "notes_on_the_results": {"doubts": ["Its saddle wasn't followed down to the reactants and the products.", "Its product is a lower form that another search met, perhaps at another place, and no path to that form was searched."]}}], "not_searched": ["The clean face's reaction Si₂Cl₆ → SiCl₃* + SiCl₃* wasn't searched here."], "rates": {"celsius": [250, 400, 550], "gas_pressure_Pa": 10, "log10_collisions_with_a_site_per_second": [4.1, 4.1, 4.0], "the_whole_molecule": {"vibrations": "estimated", "entropy_of_adsorption_J_per_mol_K_at_400_C_and_1_bar": -172, "desorption": {"log10_prefactor_per_second_at_400_C": 16.9, "arrhenius_activation_energy_eV_at_400_C": {"r²SCAN+rVV10": 0.55, "optB88-vdW": 0.69}, "log10_rate_constant_per_second": {"r²SCAN+rVV10": [11.6, 12.8, "at once"], "rev-vdW-DF2": [12.3, "at once", "at once"], "optB88-vdW": [10.2, 11.7, 12.6], "spread": [2.1, null, null]}}, "log10_share_of_sites_taken_if_it_did_not_react": {"r²SCAN+rVV10": [-7.4, -8.7, -9.5], "rev-vdW-DF2": [-8.2, -9.3, -9.9], "optB88-vdW": [-6.0, -7.6, -8.6], "spread": [2.2, 1.7, 1.3]}}, "reactions": [{"equation": "Si₂Cl₆ → Si(SiCl₃)Cl₂* + Cl*"}, {"equation": "Si₂Cl₆ → Si₂Cl₅* + Cl*"}, {"equation": "[C₆H₆N]* + Si₂Cl₆ → Cl* + [C₆H₆N]Si(SiCl₃)Cl₂*, where the inhibitor's group is in square brackets", "note": "By r²SCAN+rVV10 at 400 °C its product mostly falls back, so its rate rests on the assumed further step, and would be higher if that is quicker.", "vibrations": "estimated", "over_its_transition_state_from_the_bound_molecule": {"log10_prefactor_per_second_at_400_C": 12.4, "log10_rate_constant_per_second": {"r²SCAN+rVV10": [2.8, 4.9, 6.3], "rev-vdW-DF2": [2.6, 4.8, 6.2], "optB88-vdW": [2.7, 4.8, 6.2], "spread": [0.2, 0.1, 0.1]}}, "log10_rate_per_site_per_second_if_it_were_the_only_reaction": {"r²SCAN+rVV10": [-4.6, -4.3, -6.0], "rev-vdW-DF2": [-5.5, -6.0, -7.5], "optB88-vdW": [-3.4, -4.4, -6.2], "spread": [2.1, 1.7, 1.5]}}]}}, "on_the_layer_with_one_molecule_missing": {"the_layer_alone": {"room_above_the_roomiest_site_Å": 4.0, "work_function_eV": 3.25, "dipole_e_Å": 1.47}, "binding": {"value": {"quantity": "adsorption energy of the whole precursor, which is negative where it binds", "eV": {"r²SCAN+rVV10": -0.81, "optB88-vdW": -0.91, "rev-vdW-DF2": -0.7}, "agreement": "The slab's 3 methods with dispersion agree on the sign, and span 0.21 eV, or 26% of r²SCAN+rVV10's value."}, "held_by": "no bond or hydrogen bond, going by distances", "shortest_distances_Å": {"its Cl to the face's W": 3.16}, "height_of_its_Si_above_the_undisturbed_layer's_highest_heavy_atom_Å": 2.0, "bader_charge_of_the_bound_molecule_e": -0.13}, "reactions": [{"sort": "scission of its Si–Cl bond", "equation": "Si₂Cl₆ → Si(SiCl₃)Cl₂* + Cl*, where the product has changes beyond this equation (1 more Cl parted from the Si)", "outcome": "DFT converged a saddle, which in the learned potential leads from the whole precursor to the products. On the way in between the inhibitors, the potential found no hump that lay above both its own top of the reaction and a level 1.1 eV under the gas. That top lies below the bound precursor, so no barrier from there was found.", "doubts": ["Some of these results are doubtful; see the notes after them."], "values": [{"quantity": "energy of the saddle, from the layer and the gas apart", "eV": {"r²SCAN+rVV10": -3.32, "optB88-vdW": -2.94, "rev-vdW-DF2": -3.0}, "agreement": "The slab's 3 methods with dispersion agree on the sign, and span 0.38 eV, or 11% of r²SCAN+rVV10's value."}, {"quantity": "that top less the same reaction's on the clean face, each from its own reactants apart, in its own cell and at its own best site, which needn't be the same one", "eV": {"r²SCAN+rVV10": -2.58, "optB88-vdW": -2.37, "rev-vdW-DF2": -2.44}, "agreement": "The slab's 3 methods with dispersion agree on the sign, and span 0.21 eV, or 8% of r²SCAN+rVV10's value."}, {"quantity": "reaction energy with all the products on the surface, from the layer and the gas apart", "eV": {"r²SCAN+rVV10": -3.36, "optB88-vdW": -2.99, "rev-vdW-DF2": -3.05}, "agreement": "The slab's 3 methods with dispersion agree on the sign, and span 0.37 eV, or 11% of r²SCAN+rVV10's value."}], "states": [{"state": "the reaction's top", "energy_eV": -3.32, "lengths_Å": {"Si124–Cl129": 2.65, "Si124–W78": 2.51, "Cl129–W66": 3.49}, "height_of_its_Si_above_the_undisturbed_layer's_highest_heavy_atom_Å": -0.5, "bonded_neighbours_Å": {"W66": "10 W at 2.62 to 3.16, C101 2.65", "W78": "Si124 2.51, Cl129 2.59, 10 W at 2.69 to 3.19", "Si124": "Cl130 2.28, Cl129 2.65, Si126 2.39, W77 2.47, W78 2.51, W82 2.65", "Cl129": "W78 2.59, W83 2.86, Si124 2.65"}, "bader_charges_e": {"W66": 0.21, "W78": 0.16, "Si124": 0.51, "Cl129": -0.63}, "work_function_eV": 3.97, "dipole_e_Å": 0.88}, {"state": "the products on the surface", "energy_eV": -3.36, "lengths_Å": {"Si124–Cl129": 2.88, "Si124–W78": 2.48, "Cl129–W66": 3.45}, "height_of_its_Si_above_the_undisturbed_layer's_highest_heavy_atom_Å": -0.5, "bonded_neighbours_Å": {"W66": "10 W at 2.63 to 3.18, C101 2.67", "W78": "Si124 2.48, Cl129 2.53, 10 W at 2.71 to 3.19", "Si124": "Cl130 2.30, Si126 2.38, W77 2.46, W78 2.48, W82 2.65", "Cl129": "W78 2.53, W83 2.57"}, "bader_charges_e": {"W66": 0.21, "W78": 0.18, "Si124": 0.43, "Cl129": -0.63}, "work_function_eV": 3.95, "dipole_e_Å": 0.9}], "notes_on_the_results": {"doubts": ["Bonds that the equation doesn't show have changed in the reaction's top (Si124–Cl131 parted), and its energy includes that.", "Bonds that the equation doesn't show have changed in the products on the surface (Si124–Cl131 parted), and its energy includes that."]}}, {"sort": "the reaction of a pose as DFT relaxed it", "equation": "Si₂Cl₆ → its products* (Si–Cl parted)", "outcome": "A pose that the learned potential had reached from the gas, with springs keeping the precursor whole, reacted as DFT relaxed it. No barrier before that pose was searched for.", "values": [{"quantity": "reaction energy with all the products on the surface, from the layer and the gas apart", "eV": {"r²SCAN+rVV10": -3.44, "optB88-vdW": -3.09, "rev-vdW-DF2": -3.13}, "agreement": "The slab's 3 methods with dispersion agree on the sign, and span 0.35 eV, or 10% of r²SCAN+rVV10's value."}], "states": [{"state": "the products on the surface", "energy_eV": -3.44, "height_of_its_Si_above_the_undisturbed_layer's_highest_heavy_atom_Å": -0.3, "bonded_neighbours_Å": {"Si124": "Cl130 2.23, Cl129 2.26, Si126 2.40, W77 2.48, W78 2.67, W82 2.76"}, "bader_charges_e": {"Si124": 0.87}, "work_function_eV": 3.97, "dipole_e_Å": 0.88}], "positions_Å": {"the products on the surface": "W73 -5.42 3.20 12.79; W76 -2.69 1.66 12.61; W77 -2.88 4.41 12.73; W78 -3.14 7.18 12.69; W82 -0.42 5.53 12.67; Si124 -2.23 5.73 14.74; Cl125 -4.46 4.53 17.62; Si126 -2.55 4.98 17.00; Cl127 -1.38 3.32 17.40; Cl128 -1.90 6.42 18.33; Cl129 -2.97 7.78 15.32; Cl130 -0.11 6.11 15.33; Cl131 -3.56 2.99 14.62"}}], "not_searched": ["No further reaction was searched, since in the learned potential the precursor reacts freely with the face itself."], "rates": {"celsius": [250, 400, 550], "gas_pressure_Pa": 10, "log10_collisions_with_a_site_per_second": [4.1, 4.1, 4.0], "the_whole_molecule": {"vibrations": "estimated", "entropy_of_adsorption_J_per_mol_K_at_400_C_and_1_bar": -172, "desorption": {"log10_prefactor_per_second_at_400_C": 16.9, "arrhenius_activation_energy_eV_at_400_C": {"r²SCAN+rVV10": 0.66, "rev-vdW-DF2": 0.55, "optB88-vdW": 0.76}, "log10_rate_constant_per_second": {"r²SCAN+rVV10": [10.5, 11.9, 12.8], "rev-vdW-DF2": [11.5, 12.8, "at once"], "optB88-vdW": [9.5, 11.2, 12.2], "spread": [2.0, 1.6, null]}}, "log10_share_of_sites_taken_if_it_did_not_react": {"r²SCAN+rVV10": [-6.3, -7.8, -8.8], "rev-vdW-DF2": [-7.4, -8.7, -9.4], "optB88-vdW": [-5.4, -7.1, -8.2], "spread": [2.0, 1.6, 1.2]}}, "reactions": [{"equation": "Si₂Cl₆ → Si(SiCl₃)Cl₂* + Cl*, where the product has changes beyond this equation (1 more Cl parted from the Si)", "vibrations": "from the clean face and estimated", "over_its_transition_state_from_the_bound_molecule": {"log10_rate_constant_per_second": {"r²SCAN+rVV10": ["at once", "at once", "at once"], "rev-vdW-DF2": ["at once", "at once", "at once"], "optB88-vdW": ["at once", "at once", "at once"]}}, "log10_rate_per_site_per_second_if_it_were_the_only_reaction": {"r²SCAN+rVV10": [4.1, 4.1, 4.0], "rev-vdW-DF2": [4.1, 4.1, 3.5], "optB88-vdW": [4.1, 4.1, 3.3], "spread": [0.0, 0.0, 0.7]}}, {"equation": "Si₂Cl₆ → its products* (Si–Cl parted)", "note": "No barrier was found on the path to its product, so its rate is an upper limit.", "vibrations": "estimated", "log10_chance_that_a_colliding_molecule_reacts_before_it_leaves": {"r²SCAN+rVV10": [0.0, 0.0, 0.0], "rev-vdW-DF2": [0.0, 0.0, -0.2], "optB88-vdW": [0.0, 0.0, -0.4], "spread": [0.0, 0.0, 0.4]}, "log10_rate_per_site_per_second_if_it_were_the_only_reaction": {"r²SCAN+rVV10": [4.1, 4.1, 4.0], "rev-vdW-DF2": [4.1, 4.1, 3.8], "optB88-vdW": [4.1, 4.1, 3.7], "spread": [0.0, 0.0, 0.3]}}]}}, "run_times": ["annealing of the layer with the learned potential PET-MAD and D3(BJ), 2 runs (123 to 136 atoms): 211 to 296 s each on 16 vCPUs (AMD EPYC, Intel Xeon).", "search for the precursor's poses on the layer with the learned potential PET-MAD and D3(BJ), 2 runs (131 to 144 atoms): 649 to 682 s each on 16 vCPUs (AMD EPYC).", "search for the precursor's reaction in the layer with the learned potential PET-MAD and D3(BJ), 4 runs (131 to 144 atoms): 1,251 to 3,007 s each on 16 vCPUs (AMD EPYC, Intel Xeon).", "r²SCAN+rVV10 relaxation of a molecule in the DFT code, with the learned potential PET-MAD choosing the steps (8 atoms): 31 s on 8 vCPUs (AMD EPYC).", "r²SCAN+rVV10 single point of a molecule in the DFT code, with a search for lower electronic states (8 atoms): 22 s on 8 vCPUs (AMD EPYC).", "r²SCAN+rVV10 relaxation, with the learned potential PET-MAD choosing the steps, 14 runs (123 to 144 atoms): 40 to 783 s each on 16 vCPUs (AMD EPYC, Intel Xeon).", "anneals by molecular dynamics, and relaxations with a learned potential, and not DFT, 7 runs (131 to 144 atoms): 47 to 185 s each on one shared H100.", "r²SCAN+rVV10 single point, with a search for lower electronic states, 14 runs (123 to 144 atoms): 808 to 2,943 s each on 16 vCPUs (AMD EPYC, Intel Xeon).", "r²SCAN+rVV10 search for a saddle in the DFT code, with the learned potential PET-MAD choosing the steps, 8 runs (131 to 144 atoms): 388 to 2,458 s each on 16 vCPUs (AMD EPYC, Intel Xeon).", "r²SCAN+rVV10 held relaxation, with the learned potential PET-MAD choosing the steps (144 atoms): 299 s on 16 vCPUs (Intel Xeon).", "rev-vdW-DF2 single point, with a search for lower electronic states, 14 runs (123 to 144 atoms): 398 to 2,117 s each on 16 vCPUs (AMD EPYC, Intel Xeon).", "optB88-vdW single point, with a search for lower electronic states, 14 runs (123 to 144 atoms): 435 to 1,660 s each on 16 vCPUs (AMD EPYC, Intel Xeon).", "rev-vdW-DF2 single point of a molecule in the DFT code, with a search for lower electronic states (8 atoms): 18 s on 8 vCPUs (AMD EPYC).", "optB88-vdW single point of a molecule in the DFT code, with a search for lower electronic states (8 atoms): 20 s on 8 vCPUs (AMD EPYC)."]}